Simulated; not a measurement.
{"formula": "LiVO2", "space_group": "R-3m", "property": "sound speeds, the Debye temperature, and rough estimates of the thermal conductivity", "method": {"name": "Christoffel's equation for sound, starting from the crystal as relaxed in vdW-DF2", "program": "VASP 6.6.1", "run_in": "vdW-DF2", "by_quantity": ["Debye temperature, longitudinal speed of sound, transverse speed of sound: vdW-DF2, from the elastic constants"], "in_general": "The elastic constants, from strained cells in the ground state's own method, give the speeds and the Debye temperature. Cahill's model gives the conductivity of a glass, and Slack's formula a rough one for the crystal, with no scattering calculated and the anharmonicity guessed from Poisson's ratio. In our test on 51 measured crystals, with r²SCAN's elastic constants, Slack's was typically off by a factor of 2.6, either way. The ground state's own program gives the stresses. Our own scripts fit the elastic constants to them, and apply the published formulas.", "caveats": ["The ground state's runs didn't search the filling of the open d or f shell, so a state of lower energy, perhaps with a gap, may have been missed."]}, "structure": {"cell": {"a": 2.94, "c": 14.956}, "sites": [["Li", "3a", 0, 0, 0], ["V", "3b", 0, 0, 0.5], ["O", "6c", 0, 0, 0.2448]], "relaxed_in": "vdW-DF2", "starting_structure": "a calculated one from the Materials Project"}, "values": {"longitudinal_sound_speed_of_a_polycrystal_in_km/s": 7.22, "shear_sound_speed_of_a_polycrystal_in_km/s": 4.12, "Debye_mean_of_the_sound_speeds_in_km/s": 4.5, "highest_sound_speed_in_any_direction_in_km/s": 8.08, "lowest_sound_speed_in_any_direction_in_km/s": 3.16, "acoustic_impedance_of_a_polycrystal_in_MRayl": 28.9, "Debye_temperature_from_the_elastic_constants_in_K": 637, "least_lattice_thermal_conductivity_at_300_K_by_Cahill's_model_in_W/(m_K)": 1.49, "lattice_thermal_conductivity_at_300_K_by_Slack's_formula_in_W/(m_K)": null}, "notes_on_the_results": {"notes": ["Sound, from the elastic constants by VASP's vdW-DF2: in a polycrystal 7.22 km/s lengthwise and 4.12 in shear, from a bulk modulus of 118 GPa, a shear modulus of 68.0 GPa and a density of 4.00 g/cm³. Its acoustic impedance is 28.9 MRayl.", "The three waves' speeds in km/s are 8.02, 4.96 and 3.16 along a; 7.39, 3.33 and 3.33 along c. Over all directions they range from 3.16 to 8.08.", "Debye temperature: 637 K, from a mean speed of 4.50 km/s, which is over the single crystal's directions and weights the slowest waves most.", "Cahill's model gives 1.49 W/(m K) at 300 K for the conductivity that its lattice would have as a glass, which is roughly the least that it could have.", "In vdW-DF2 it is a metal, whose electrons carry and scatter heat, so Slack's estimate is left out."]}, "run_times": {"this_calculation": ["The learned potential PET-OMat, finite-difference Hessian to precondition DFT's relaxation, 13 runs (16 atoms): 7 to 9 s each on 4 vCPUs (Intel Xeon), summing to 1.7 min.", "VASP, vdW-DF2 relaxation in a fixed cell for the elastic constants, 13 runs (16 atoms, 1,320 k-points, spin-polarised): from 93 min (2 steps) to 3.1 h (5 steps) on 32 vCPUs, summing to 29 h.", "Together these used 930 vCPU-hours."]}}